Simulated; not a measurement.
{"formula": "BaGeSi3O9", "space_group": "P-6c2", "property": "point defect", "of": {"defect": "Sb on Ge's site"}, "method": {"name": "DD-RSH-CAM supercell at one k-point, with the atoms held where r²SCAN left them after a search in PBEsol, and corrected for its size", "program": "VASP 6.6.1, with our DFT code for the band gap and the permittivities, and pydefect 0.10.1 for the correction", "known_error": "Seventeen donors' levels were 0.19 eV from measured ones on average, but the six deeper than 0.1 eV were 0.4 off and the worst 1.7."}, "notes": ["Charges from +1 to −1 were calculated, in a supercell of 84 atoms whose images lie 9.6 Å apart. There, at one mean-value k-point, away from Γ, VASP relaxed ten defect structures with PBEsol, and then, with r²SCAN, the best at each charge that the defect held. A relaxation stops, often at its first step in the second functional, once it is predicted to gain under 4 meV more in the first or 8 meV in the second, and that gain is counted. One that runs out of steps may have up to 50 meV left. The size correction (after Kumagai and Oba) uses a static permittivity of 7.6 to 8.5 by axis.", "Only the nearest neighbours are listed, so longer bonds may be left out.", "In our tests on nine oxides of Zn, Cd or main-group metals, DD-RSH-CAM's gap was always wider than the measured one, by 0.7 eV on average. So this gap may be too wide, and levels may lie nearer one edge or both than is given.", "The remaining notes are on the crystal's structure and ground state.", "The gap in r²SCAN is typically 20 to 30% too narrow, by our tests."], "caution": "Some of these results are doubtful; see the notes after them.", "values": {"host_band_gap_eV": 8.44, "stable_charges": [1, -1], "transition_levels": [{"charges": "+1/-1", "above_valence_band_eV": 6.68, "below_conduction_band_eV": 1.76}]}, "structure": {"cell": {"a": 6.599, "c": 9.572}, "sites": [["Ba", "2a", 0, 0, 0], ["Ge", "2c", "1/3", "2/3", 0], ["Si", "6k", 0.4529, 0.039, 0.25], ["O", "6k", 0.4075, 0.2635, 0.25], ["O", "12l", 0.1013, 0.4281, 0.1097]], "relaxed_in": "r²SCAN", "starting_structure": "a calculated one from the Materials Cloud three-dimensional crystals database, as copied in the data set Massive Atomic Diversity"}, "ground_state": {"method": "r²SCAN", "program": "our DFT code", "energy_above_hull_meV_per_atom": 0, "magnetic_order": "none"}, "notes_on_the_results": {"notes": ["VASP then ran DD-RSH-CAM on three of the defect's structures and on the perfect cell, with the atoms held. Those are the states that were stable in r²SCAN or might become so, and the hybrid hasn't tested any other charge. The valence-band top is the perfect cell's highest level, moved by r²SCAN's step from its k-point to the true top, and the gap of 8.4 eV is DD-RSH-CAM's by our DFT code. DD-RSH-CAM's share of exact exchange falls from 100% at short range to 36% at long range, which is the inverse of the crystal's electronic permittivity, and is half way between at 0.3 Å.", "As the Fermi level rises through the gap, the defect's charge goes from +1 to −1. (+1/−1) lies 6.68 eV above the valence-band top and 1.76 eV below the conduction-band bottom. It takes more than one electron at once (negative U), and there the charge 0 lies 0.42 eV higher.", "Counting from the valence-band top, the study from r²SCAN's energies, in HSE06's gap of 6.0 eV, has (+1/−1) at 4.48 eV. That puts (+1/−1) 1.52 eV below HSE06's conduction-band bottom.", "At a charge of +1, it has 6 O at 1.95 Å, where Ge had 6 O at 1.87 Å. At a charge of −1, it has 6 O at 2.09 to 2.36 Å, where Ge had 6 O at 1.87 Å.", "At a charge of −1, DD-RSH-CAM leaves a force of 1.6 eV/Å, net of any in the perfect cell, on an atom, so that state might gain up to some tenths of an eV by relaxing."]}, "run_times": {"this_property": ["Our DFT code, r²SCAN DFPT permittivity and Born charges with their ground state (28 atoms, 48 k-points, further k-points of its own for the field's response): 97 s on 4 vCPUs (Intel Xeon Platinum 8488C).", "Our DFT code, RPA@r²SCAN dielectric matrix at one q-point with its ground state (28 atoms, 4 k-points, 1,506 empty bands, 150 eV screening cutoff): 44 s on 16 vCPUs (AMD EPYC).", "Our DFT code, DD-RSH-CAM single point (28 atoms, 18 k-points): 53 s on 16 vCPUs (AMD EPYC).", "Our DFT code, DD-RSH-CAM's screened stand-in single point with band energies (28 atoms, 18 k-points, bands at 1 k-point): 70 s on 16 vCPUs (AMD EPYC).", "Our DFT code, r²SCAN single point (28 atoms, 48 k-points): 13 s on 4 vCPUs (AMD EPYC).", "Our DFT code, HSE06 single point with band energies (28 atoms, 18 k-points, bands at 1 k-point): 77 s on 16 vCPUs (AMD EPYC).", "Our DFT code, r²SCAN single point with band energies (28 atoms, 75 k-points, bands at 4 k-points): 19 s on 4 vCPUs (AMD EPYC).", "Our DFT code, r²SCAN DFPT Γ-point phonons, permittivity and Born charges with their ground state (28 atoms, 48 k-points, further k-points of its own for the field's response): 85 s on 16 vCPUs (AMD EPYC).", "pydefect, finite-size charge corrections, 11 runs: 2 to 3 s each on 4 vCPUs, summing to 24 s.", "Its runs, timed or not, include those on the perfect crystal, and the semilocal search for the defect's structures."]}}